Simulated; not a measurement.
{"formula": "LaSbS2Br2", "space_group": "P2_1/c", "property": "relaxed structure and ground state", "method": {"name": "revPBE+D3", "program": "dft", "in_general": "The crystal is relaxed with density functional theory in a plane-wave PAW code, using revPBE+D3, with spin. That is revPBE, a GGA functional, with the D3(BJ) correction for dispersion forces. DFT starts from a learned potential's guess (PET-MAD or PET-OMat) where that lies near the starting structure, and from the starting structure too where the guess goes far. A few collinear magnetic orders are tried wherever a moment survives, and the relaxation keeps the starting symmetry unless such an order lowers it. All this is at 0 K, for perfectly ordered crystals, without zero-point energy, spin–orbit coupling or a Hubbard U."}, "structure": {"cell": {"a": 8.734, "b": 9.115, "c": 16.683, "beta": 104.87}, "sites": [["La", "4e", 0.1103, 0.1237, 0.2335], ["La", "4e", 0.3773, 0.614, 0.2565], ["Sb", "4e", 0.23, 0.654, 0.9503], ["Sb", "4e", 0.2377, 0.0541, 0.9649], ["S", "4e", 0.0296, 0.6483, 0.4524], ["S", "4e", 0.1621, 0.6771, 0.7998], ["S", "4e", 0.1662, 0.0793, 0.8134], ["S", "4e", 0.4282, 0.6459, 0.4493], ["Br", "4e", 0.0454, 0.6053, 0.1198], ["Br", "4e", 0.3367, 0.5783, 0.6534], ["Br", "4e", 0.3399, 0.1874, 0.66], ["Br", "4e", 0.4224, 0.1112, 0.3742]], "relaxed_in": "revPBE+D3", "starting_structure": "a measured one from the Crystallography Open Database", "before_relaxation": {"space_group": "P2_1/c", "cell": {"a": 8.785, "b": 9.236, "c": 17.372, "beta": 104.09}, "sites": [["La", "4e", 0.1139, 0.1351, 0.2366], ["La", "4e", 0.3776, 0.6301, 0.2555], ["Sb", "4e", 0.2269, 0.6602, 0.946], ["Sb", "4e", 0.2304, 0.0446, 0.9536], ["S", "4e", 0.027, 0.6493, 0.4481], ["S", "4e", 0.1606, 0.666, 0.804], ["S", "4e", 0.1632, 0.0655, 0.8117], ["S", "4e", 0.4266, 0.6484, 0.448], ["Br", "4e", 0.0549, 0.6247, 0.1274], ["Br", "4e", 0.3385, 0.5607, 0.6593], ["Br", "4e", 0.3421, 0.1756, 0.6652], ["Br", "4e", 0.4224, 0.1276, 0.3679]]}}, "values": {"volume_Å3_per_atom": 26.74, "density_g_per_cm3": 5.02, "formation_energy_eV_per_atom": -1.383, "band_gap_eV": 2.11, "least_direct_gap_eV": 2.13, "magnetic_order": "none"}, "measured": ["Measured at an unlisted temperature: a = 8.785 Å, b = 9.236 Å, c = 17.372 Å and β = 104.09° (Gout et al., Journal of Solid State Chemistry 158, 218, 2001; COD 1526152). The relaxed volume is 6.1% smaller. In the measured cell, the relaxed fractional coordinates put every atom within 0.23 Å of its measured place."], "notes_on_the_results": {"notes": ["Relaxed LaSbS₂Br₂: space group P2_1/c, 48 atoms in the primitive cell, 26.74 Å³ per atom, 5.02 g/cm³", "Neighbours: La1 has 5 S at 2.93 to 3.04 Å and 4 Br at 3.09 to 3.23 Å. La2 has 3 S (1 at 2.88, 1 at 2.89 and 1 at 3.15 Å) and 6 Br at 3.09 to 3.26 Å. Sb1 has 3 S (1 at 2.44 and 2 at 2.52 Å) and 2 Br at 3.36 and 3.37 Å [SbS₃ trigonal pyramid; 2 more Br at 3.62 to 3.66 Å]. Sb2 has 5 S (3 at 2.45 to 2.56 and 2 at 3.02 to 3.12 Å) and 1 Br at 3.27 Å. S1 has 3 Sb (1 at 2.52, 1 at 2.56 and 1 at 3.12 Å, the nearest two 92° apart) and 1 La at 3.04 Å. S2 and S3 have 1 Sb at 2.44 to 2.45 Å and 3 La at 2.88 to 3.00 Å. S4 has 3 Sb (1 at 2.52, 1 at 2.53 and 1 at 3.02 Å, the nearest two 93° apart) and 1 La at 3.15 Å. Br1 and Br4 have 2 La at 3.09 to 3.20 Å and 1 Sb at 3.36 to 3.37 Å. Br2 has 3 La (1 at 3.11, 1 at 3.23 and 1 at 3.26 Å) and 1 Sb at 3.27 Å. Br3 has 3 La (1 at 3.09, 1 at 3.12 and 1 at 3.16 Å). The shortest Sb–Sb distance is 3.65 Å.", "The strongest bonds, judged by their lengths, began as layers and now form a three-dimensional network. A bond that joins them, Sb–Br, has shortened from 3.60 to 3.27 Å.", "Formation energy: −1.383 eV per atom, from double hcp La (space group P6_3/mmc), rhombohedral Sb (space group R-3m), orthorhombic S₈ (space group Fddd) and solid Br₂ (space group Cmce).", "Magnetism: no moments survive from a start with parallel spins.", "Band gap (revPBE+D3): 2.11 eV, indirect, from a point near k = (0.43, 0, −0.61) to a point near k = (0.32, 0, −0.6). At their nearest, the two edges' k-points lie 0.08 Å⁻¹ apart. The least direct gap is 2.13 eV, at a point near k = (0.41, 0, −0.58). Here k is in the reciprocal axes of the conventional cell."]}, "run_times": {"this_calculation": ["The learned potential PET-MAD, first guess at the structure, which DFT may not use (48 atoms): 16 s on 4 vCPUs (AMD EPYC).", "revPBE+D3 single point (48 atoms, 12 k-points, spin-polarised): 16 s on 16 vCPUs (AMD EPYC).", "revPBE+D3 relaxation, 2 runs (48 atoms): 32 s (12 k-points, 9 steps) and 34 s (36 k-points, 2 steps) on 16 vCPUs.", "revPBE+D3 single point with band energies, 3 runs (48 atoms, 12 k-points): from 24 s (bands at 20 k-points) to 36 s (bands at 38 k-points) on 16 vCPUs, summing to 91 s.", "s-dftd3, D3 dispersion energies at several volumes (48 atoms): 1 s on 4 vCPUs (Intel Xeon).", "Together these used 47 vCPU-minutes."]}}